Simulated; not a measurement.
{"formula": "Cr3Pt", "space_group": "Pm-3n", "property": "surface energy and work function", "of": {"face": "(1 0 0)", "termination": "half a plane of Cr, with Cr2Pt at 1.20 Å beneath it as cut"}, "method": {"name": "r²SCAN on a slab", "program": "dft", "known_error": "In our r²SCAN tests on four faces of Fe and Ni, work functions were 0.25 to 1.0 eV too low, and Fe's mean surface energy matched measurement; other magnets' are untested."}, "notes": ["The slab was started in the crystal's magnetic order, and no other was tried at the face.", "The surface stress is rough: in our test on one face of a metal, it went from 0.8 to 1.9 N/m with the mesh and the thickness.", "The moments are sizes, for each element's outermost atoms, however deep those lie. Each is within a sphere whose radius is about 0.4 of its atom's shortest bond, so a change in that bond at the face changes the value by that alone.", "The cut leaves half of one plane on each side, and a face that ends in a whole plane can have very different values.", "The cut breaks 38.8 Cr–Cr (2.41 to 2.96 Å) and 25.9 Cr–Pt (2.68 to 2.71 Å) bonds per nm², for the two new faces together.", "The slab is bare and stoichiometric. A learned potential (PET-OMat) chose its cut and starting positions, from which r²SCAN relaxed it. A reconstruction may have been missed, and no other thickness was tried.", "The values leave out spin–orbit coupling.", "The remaining notes are on the crystal's structure and ground state.", "r²SCAN puts the magnetic metals Cr, Fe and Co too low in energy beside many of their compounds, so one that has been made can seem unstable, most of all where that element is among its competing phases.", "r²SCAN can give a metal moments that are too large, or that the real one lacks, and can choose the wrong order.", "r²SCAN's large moments on Cr made several metals' volumes over 5% too large in our tests."], "caution": "The crystal's structure or ground state is in some doubt; see the notes after the results.", "structure": {"cell": {"a": 4.815}, "sites": [["Cr", "6c", 0.25, 0, 0.5], ["Pt", "2a", 0, 0, 0]], "relaxed_in": "r²SCAN", "starting_structure": "a measured one from the Crystallography Open Database", "slab": {"atoms": 48, "thickness_A": 14.4, "surface_cell": {"a": 6.79, "b": 6.83, "gamma": 90.0}}}, "values": {"surface_energy_J_per_m2": 2.13, "work_function_eV": 4.26, "tensile_surface_stress_averaged_over_directions_N_per_m": -0.4, "outer_atoms_move_out_from_slab_middle_A": {"Cr": 0.08}, "moment_within_spheres_of_topmost_atoms_μB": {"Cr": 3.53}, "their_moment_within_spheres_in_the_crystal_μB": {"Cr": 2.64}}, "ground_state": {"method": "r²SCAN", "program": "dft", "energy_above_hull_meV_per_atom": 93, "magnetic_order": "antiferromagnetic"}, "notes_on_the_results": {"notes": ["Another cut of this face gives 2.13 J/m², as the mean of its two sides.", "The remaining notes are on the crystal's structure and ground state.", "Its volume ends 7% larger than in the measured structure from which it began, which is beyond the usual error.", "In its magnetic order, a distortion strains the crystal by up to 0.5% and shifts atoms by up to 0.02 Å, which is averaged out in the structure that is given."]}, "run_times": {"this_property": ["The learned potential PET-OMat, first guess at the structure, which DFT may not use (8 atoms): 7 s on 4 vCPUs (Intel Xeon).", "The learned potential PET-OMat, screening and relaxations of candidate slabs, 3 runs (at most 96 atoms): from 48 s (1 face) to 1.7 min (8 faces) on 16 vCPUs (Intel Xeon), summing to 3.5 min.", "r²SCAN relaxation in a fixed cell, 6 runs (spin-polarised, cell with vacuum): from 2.1 min (24 atoms, 48 k-points, 6 steps) to 7.2 min (64 atoms, 24 k-points, 6 steps) on 16 vCPUs (AMD EPYC), summing to 28 min.", "r²SCAN single point, 11 runs (spin-polarised): from 40 s (8 atoms, 1,536 k-points) to 4.2 min (48 atoms, 48 k-points, cell with vacuum) on 16 vCPUs (AMD EPYC), summing to 26 min.", "r²SCAN single point (64 atoms, 40 k-points, spin-polarised, cell with vacuum): 4.2 min on 32 vCPUs (AMD EPYC).", "Together these used 17 vCPU-hours.", "These runs were for 6 cuts of its faces together."]}}